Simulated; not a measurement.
{"formula": "Cu8In3Sn", "space_group": "P3m1", "property": "Mössbauer parameters", "of": {"nucleus": "119Sn"}, "method": {"name": "r²SCAN", "program": "dft", "known_error": "In our tests its isomer shifts missed 27 measured ones by 0.12 mm/s on average, and its splittings were typically a quarter off, and too large for tin(II)."}, "notes": ["The parameters are for atoms at rest. Velocities are for the γ ray of 23.87 keV.", "The isomer shift is against CaSnO₃ or SnO₂, from the density at the nucleus by a straight line that is fitted to the measured shifts of 27 sites. How well it ranks similar crystals hasn't been tested.", "Spin–orbit coupling is left out, which can move the gradients at and beside In and Sn. In our tests it moved some heavy elements' by next to nothing, and Bi's in Bi₂Se₃ by over half.", "The remaining notes are on the crystal's structure and ground state.", "r²SCAN puts grey tin, the reference for Sn, about 0.1 eV per atom too far below white tin, the metal (against the real difference in Mehl et al., arXiv:2010.07168). So a metal's formation energy can be about 0.1 eV too high for each Sn atom, as our fit to measured intermetallics also finds, with a wide scatter. That changes its energy above the hull only where elemental Sn is a competing phase."], "caution": "Some of these results are doubtful; see the notes after them.", "structure": {"cell": {"a": 5.014, "c": 8.186}, "sites": [["Cu", "1a", 0, 0, 0], ["Cu", "1a", 0, 0, 0.4991], ["Cu", "3d", 0.1679, 0.8321, 0.2486], ["Cu", "3d", 0.8326, 0.1674, 0.7495], ["In", "1b", "1/3", "2/3", 0.5645], ["In", "1b", "1/3", "2/3", 0.942], ["In", "1c", "2/3", "1/3", 0.0524], ["Sn", "1c", "2/3", "1/3", 0.4393]], "relaxed_in": "r²SCAN", "starting_structure": "a calculated one from the Alexandria database"}, "values": {"sites": {"Sn": {"isomer_shift_mm_per_s": 2.09, "quadrupole_splitting_mm_per_s": null}}}, "ground_state": {"method": "r²SCAN", "program": "dft", "energy_above_hull_meV_per_atom": 51, "magnetic_order": "none"}, "notes_on_the_results": {"notes": ["At Sn the quadrupole splitting comes out as 0.07 mm/s in size. That isn't given as a value, since a coarser mesh of k-points changes it by 0.06 mm/s.", "The remaining notes are on the crystal's structure and ground state.", "Another structure of this formula, one from Alexandria in space group R3m, lies 25 meV per atom below the crystal."]}, "run_times": {"this_property": ["r²SCAN single point with electric field gradients (12 atoms, 1,352 k-points): 40 s on 16 vCPUs (Intel Xeon).", "r²SCAN single point with electric field gradients (12 atoms, 600 k-points): 53 s on 4 vCPUs (Intel Xeon).", "Together these used 14 vCPU-minutes."]}}